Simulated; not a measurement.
{"step": "cyclo[CH(SiH2)CHCHCHCH]* → cyclo[CH(SiH)CHCHCHCH]* + H*", "face": "PtSi(011)", "about": "Part of a network of reactions for the thermal atomic layer deposition of PtSi on itself. The slab was cut from the crystal at rev-vdW-DF2's lattice (a = 5.657, b = 3.626, c = 5.967 Å), and is 8.2 Å thick, with its lowest 50% of atoms held and Si outermost. In rev-vdW-DF2 it had the lowest surface energy of 37 endings of 9 low-index faces that aren't polar, each in its smallest cell, at chemical potentials midway between those of the film's equilibria with its two neighbouring solids. In rev-vdW-DF2's tests of this slab with Cl, CO and an adatom, a finer k-mesh than the energies' moved an energy of adsorption by up to 0.02 eV (1.4%), and more held layers by 0.11 eV (9.7%), where the percentages are of those energies' mean size.", "method": "Plane-wave PAW DFT in our DFT code. rev-vdW-DF2 made the structures and vibrations, from starts that learned potentials proposed, and r²SCAN+rVV10, optB88-vdW and RPBE are single points on those structures. optB88-vdW is close kin to rev-vdW-DF2, so their agreement shows little, and RPBE has no dispersion, so it binds large fragments too weakly. A star marks what is adsorbed. Each fragment is alone in its cell on a clean face, where a film that grows is crowded and rough. Energies are electronic, with no zero-point energy unless they say so. The slab is Pt48Si48, with its lowest 48 atoms held, in a cell of 1.58 nm² by 25 Å, with a dipole correction. Its k-mesh is 2×2 shifted for structures and 2×2 shifted for energies, which are extrapolated from a Gaussian smearing of 0.2 eV. Each energy had a search for lower electronic states. rev-vdW-DF2's also tested for a magnet, and the other methods have spin only where it found one. Wavenumbers are with the slab held still, so by the reduced mass the stretch of a bond to one of its atoms is too low, by up to about half where that atom is much the lighter. Reactants and products are each at their lowest found, and apart, from runs that aren't among those timed here. Atoms count as bonded within 1.22 times the sum of their covalent radii plus 0.1 Å, and hollows of different stacking aren't told apart.", "search": "The learned potential PET-MAD began 18 scans and 40 guesses with the bonds half made, and refined the lowest, which it also tried at 24 other places. Another learned potential climbed from 32 copies of the lowest tops. DFT tried 3 of the lowest paths, and a lower one may exist. Moves between sites and conformers are taken to be faster than the step. One calculator jumped between all these structures, which is the likely cause of any warning on its trajectory's energy.", "known_errors": ["Against 15 barriers of small molecules on Ru, Rh, Ir and NiAl, derived from measurements (three are those of functionals that match molecular beams, one of them RPBE), the mean absolute error was 0.41 eV (46% of the mean size) in rev-vdW-DF2, 0.50 (55%) in r²SCAN+rVV10, 0.35 (39%) in optB88-vdW and 0.16 (18%) in RPBE. On average rev-vdW-DF2 put the 7 from the gas 0.56 eV (77%) too low, the 5 splittings on the surface 0.29 eV (31%) too low and the 3 recombinations 0.28 eV (22%) too high. In rev-vdW-DF2, 29 differences between them of over 0.2 eV (0.87 on average) were 58% off, and 86% had the right sign. So rev-vdW-DF2 missed our pass mark (0.2 eV and 25%, with differences under 50% off and 85% right in sign). RPBE met it. Trends between faces are barely tested. No measured case had a halogen, a precursor or a large ligand, or was on Mo or a silicide.", "A random 162 steps were searched again on PET-MAD alone, about three times as hard and from another seed. In rev-vdW-DF2 its top was over 0.1 eV lower (about 14% of a typical barrier) in 24, and that much higher in 11. Only 10 of the lower ones were converged saddles that lead to the products, and those were at most 0.5 eV lower.", "As a test of the program alone, VASP made r²SCAN+rVV10 single points on the same structures for 1099 steps of smaller fragments without spin. Its barriers differed from our DFT code's by a mean 0.004 eV (0.6% of their mean size), and by at most 0.03."], "outcome": "The top is a saddle that was converged on DFT's forces, with a negative curvature along its mode. DFT relaxations from its two sides gave the structures before and after it. Those could stop at 0.05 eV/Å, so either may be a shelf and no true minimum.", "top_above_the_reactants_eV": {"rev-vdW-DF2": 0.75, "r²SCAN+rVV10": 0.78, "optB88-vdW": 0.81, "RPBE": 0.73, "range": "0.08 eV, 10% of their mean size (0.06 eV without RPBE)"}, "reaction_energy_eV": {"rev-vdW-DF2": -0.21, "r²SCAN+rVV10": -0.34, "optB88-vdW": -0.18, "RPBE": -0.31, "range": "0.16 eV, 62% of their mean size (0.16 eV without RPBE)", "signs": "agree"}, "rates": {"about": "By transition-state theory, at kT/h over the highest in free energy of the top and the two sides, with no tunnelling, diffusion or count of equivalent paths. Where two fragments meet, a constant is per site, and is to be multiplied by both coverages. The adsorbate's atoms vibrate harmonically on a rigid slab, with imaginary modes and those under 50 cm⁻¹ raised to that, which understates the entropy of what is loosely bound.", "°C": [200, 300, 400], "forward": {"rev-vdW-DF2_zero_point_change_to_the_top_eV": -0.1, "rev-vdW-DF2_prefactor_over_the_top_at_300_°C_per_s": "8.0e+12", "log10_rate_constant_per_s": {"rev-vdW-DF2": [5.8, 7.1, 8.0], "r²SCAN+rVV10": [5.5, 6.9, 7.8], "optB88-vdW": [5.3, 6.7, 7.6], "RPBE": [6.1, 7.3, 8.2], "range": [0.8, 0.6, 0.6], "range_without_RPBE": [0.5, 0.4, 0.4]}}, "backward": {"rev-vdW-DF2_zero_point_change_to_the_top_eV": -0.07, "rev-vdW-DF2_prefactor_over_the_top_at_300_°C_per_s": "1.1e+13", "log10_rate_constant_per_s": {"rev-vdW-DF2": [3.5, 5.2, 6.4], "r²SCAN+rVV10": [1.8, 3.8, 5.2], "optB88-vdW": [3.2, 5.0, 6.2], "RPBE": [2.6, 4.5, 5.8], "range": [1.7, 1.4, 1.2], "range_without_RPBE": [1.7, 1.4, 1.2]}}}, "in_rev-vdW-DF2": {"apart": {"cyclo[CH(SiH2)CHCHCHCH]*": "Si to 1 Pt; C to 1 Si (×2)", "H*": "H to 1 Si", "cyclo[CH(SiH)CHCHCHCH]*": "Si to 2 Pt and 1 Si; C to 1 Si (×2)"}, "along_the_path": {"before": {"eV_against_the_top_on_the_structures_mesh": -0.75, "parting_Si1–H2_Å": 1.5, "bonded": "Si to 1 Pt; C to 1 Si (×2)"}, "top": {"eV_against_the_top_on_the_structures_mesh": 0.0, "parting_Si1–H2_Å": 2.31, "bonded": "Si to 1 Pt; H to 1 Si; C to 1 Si (×2)"}, "after": {"eV_against_the_top_on_the_structures_mesh": -0.11, "parting_Si1–H2_Å": 3.37, "bonded": "Si to 1 Pt and 1 Si; H to 1 Si; C to 1 Si (×2)"}}, "at_the_top": {"bonds_to_the_slab_Å": {"Si1–Pt(s)": [2.33], "H2–Si(s)": [1.59], "C6–Si(s)": [1.98], "C12–Si(s)": [2.02]}, "own_bonds_Å": {"Si1–H3": 1.5, "Si1–C4": 1.9, "C4–C6": 1.56, "C6–C8": 1.5, "C8–C10": 1.35, "C4–C12": 1.58, "C10–C12": 1.5}, "bader_charge_e": -0.99, "bader_charges_e": {"Si1": 1.84, "C4": -0.63, "C6": -0.56, "C8": -0.04, "C10": -0.04, "C12": -0.55}, "work_function_eV": {"clean": 5.07, "with_it": 4.46}, "d_band_centre_of_the_bonded_atoms_when_clean_eV": -3.52, "largest_move_of_a_slab_atom_Å": 0.16, "wavenumbers_cm-1": "299i 112 125 154 212 232 307 335 361 440 475 593 642 685 711 743 753 778 837 899 912 958 977 1014 1037 1084 1089 1147 1212 1219 1297 1510 1546 2091 2935 2971 2996 3085 3105", "structure_Å": "Si1 0.00 0.00 1.25; H2 -2.31 -0.09 1.21; H3 -0.28 1.33 1.89; C4 1.34 -0.84 2.30; H5 1.14 -0.81 3.39; C6 1.81 -2.27 1.91; H7 1.31 -3.06 2.48; C8 3.29 -2.18 2.12; H9 3.95 -3.05 2.14; C10 3.72 -0.90 2.16; H11 4.76 -0.59 2.19; C12 2.59 0.07 2.00; H13 2.64 0.97 2.64; Pt(s) 0.69 -0.50 -0.92; Si(s) -3.16 0.23 -0.09; Si(s) 1.56 -2.63 -0.02; Si(s) 2.76 0.61 0.07"}}, "run_times": ["a search for a fragment's poses with the learned potential PET-MAD (109 atoms): 686 s on 16 vCPUs (AMD EPYC).", "a search for a step's saddles with the learned potential PET-MAD (109 atoms): 1,047 s on 16 vCPUs (Intel Xeon).", "rev-vdW-DF2 search for a saddle and its ends in our DFT code, with the learned potential PET-MAD choosing the steps (109 atoms): 1,009 s on 16 vCPUs (AMD EPYC).", "rev-vdW-DF2 relaxation of a slab in our DFT code (96 atoms): 43 s on 16 vCPUs (AMD EPYC).", "rev-vdW-DF2 single point on a slab in our DFT code, with a search for lower electronic states, 3 runs (96 to 109 atoms): 25 to 295 s each on 16 vCPUs (AMD EPYC).", "r²SCAN+rVV10 single point on a slab in our DFT code, with a search for lower electronic states, 2 runs (96 to 109 atoms): 137 to 427 s each on 16 vCPUs (AMD EPYC, Intel Xeon).", "optB88-vdW single point on a slab in our DFT code, with a search for lower electronic states, 2 runs (96 to 109 atoms): 42 to 134 s each on 16 vCPUs (AMD EPYC, Intel Xeon).", "RPBE single point on a slab in our DFT code, with a search for lower electronic states, 2 runs (96 to 109 atoms): 25 to 38 s each on 16 vCPUs (AMD EPYC).", "searches for saddles and their ends with a learned potential, and not DFT (109 atoms): 25 s on one shared H100.", "rev-vdW-DF2 force constants of an adsorbate by finite differences in our DFT code, 3 runs (109 atoms): 516 to 1,455 s each on 16 vCPUs (AMD EPYC, Intel Xeon)."]}